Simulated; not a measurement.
{"formula": "YCl3·6H2O", "space_group": "P2/c", "property": "spin–orbit splittings at the band edges", "method": {"name": "r²SCAN with spin–orbit coupling", "program": "dft", "known_error": "In our tests on 11 semiconductors with no atom heavier than tellurium, r²SCAN's split-off energies were typically 5% under the measured ones (in Carrier and Wei, arXiv:cond-mat/0403409), while its gaps are usually too narrow, and its spin splittings have had only one test against measurement (Sakano et al., arXiv:1205.3005)."}, "notes": ["The bands, and so the gap, were made self-consistent with spin–orbit coupling, with no atom moved.", "The crystal has an inversion, which with time reversal keeps every level twofold, so no band's spins are split.", "Coordinates of k are in the reciprocal axes of the conventional cell.", "The remaining notes are on the crystal's structure and ground state.", "In a crystal of molecules, the gap in r²SCAN+rVV10 was typically 35 to 45% narrower than by G₀W₀ in our tests."], "structure": {"cell": {"a": 7.776, "b": 6.395, "c": 11.876, "beta": 127.18}, "sites": [["Y", "2e", 0, 0.1573, 0.25], ["O", "4g", 0.0531, 0.4222, 0.1398], ["O", "4g", 0.2654, 0.0517, 0.2227], ["O", "4g", 0.3315, 0.308, 0.4359], ["H", "4g", 0.0329, 0.4492, 0.8903], ["H", "4g", 0.1992, 0.4683, 0.1786], ["H", "4g", 0.2474, 0.0911, 0.1363], ["H", "4g", 0.3267, 0.0885, 0.7449], ["H", "4g", 0.37, 0.3437, 0.5285], ["H", "4g", 0.4647, 0.2537, 0.4557], ["Cl", "2f", 0.5, 0.621, 0.25], ["Cl", "4g", 0.2029, 0.163, 0.9441]], "relaxed_in": "r²SCAN+rVV10", "starting_structure": "a calculated one from the Materials Project"}, "values": {"r²SCAN_gap_without_the_coupling_eV": 6.15, "r²SCAN_gap_with_the_coupling_eV": 6.15, "valence_top_at": "near k = (0.33, 0, −0.25)", "conduction_bottom_at": "Γ", "valence_spin_splitting_meV": 0, "valence_spin_splitting_coefficient_α_eV_Å": 0, "conduction_spin_splitting_meV": 0, "conduction_spin_splitting_coefficient_α_eV_Å": 0}, "ground_state": {"method": "r²SCAN+rVV10", "program": "dft", "energy_above_hull_meV_per_atom": 0, "magnetic_order": "none"}, "notes_on_the_results": {"notes": ["Without the coupling, neither edge is a threefold level that lies clear of the other bands, so no split-off energy is given."]}, "run_times": {"this_property": ["r²SCAN single point (44 atoms, 24 k-points): 13 s on 4 vCPUs (AMD EPYC).", "r²SCAN single point (44 atoms, 90 k-points): 11 s on 16 vCPUs (AMD EPYC).", "r²SCAN single point with band energies, 2 runs (44 atoms, 24 k-points): 6 s (bands at 25 k-points) and 16 s (bands at 73 k-points) on 16 vCPUs (AMD EPYC).", "r²SCAN+SOC single point with band energies (44 atoms, 24 k-points, with a search for the band edges over many further k-points): 20 s on 16 vCPUs (AMD EPYC).", "Together these used 15 vCPU-minutes."]}}